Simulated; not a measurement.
{"formula": "BaTiPdAs2", "space_group": "I-4m2", "property": "Bader charges", "method": {"name": "r²SCAN, with Bader's analysis of the density", "program": "our DFT code", "known_error": "In our tests on over 100 crystals, our DFT code's and VASP's mean charges of an element differed by 0.01 e in the median, and by about 0.3 e at most, in perchlorates, where our DFT code's match a calculation with all the electrons."}, "notes": ["A Bader charge is not an oxidation state: in a salt it's usually smaller, and in an alloy it also counts how the atoms share the space.", "Our own script averages the atoms' charges, and gives any maximum of the density on a bond between two like atoms of a non-metal or metalloid to those atoms."], "caution": "The crystal's structure or ground state is in some doubt; see the notes after the results.", "structure": {"cell": {"a": 4.142, "c": 13.435}, "sites": [["Ba", "2a", 0, 0, 0], ["Ti", "2c", 0, 0.5, 0.25], ["Pd", "2d", 0, 0.5, 0.75], ["As", "4e", 0, 0, 0.3595]], "relaxed_in": "r²SCAN", "starting_structure": "a calculated one from the Alexandria database"}, "values": {"mean_charges_e": {"Ba": 1.36, "Ti": 1.48, "Pd": -0.53, "As": -1.15}, "mean_basin_volumes_Å3": {"Ba": 27.2, "Ti": 11.2, "Pd": 21.2, "As": 27.8}}, "ground_state": {"method": "r²SCAN", "program": "our DFT code", "energy_above_hull_meV_per_atom": 0, "magnetic_order": "none"}, "notes_on_the_results": {"notes": ["The remaining notes are on the crystal's structure and ground state.", "In r²SCAN, a gap as narrow as this crystal's is often half the real one, or less."]}, "run_times": {"this_property": ["Our DFT code, r²SCAN single point with Bader charges (5 atoms, 800 k-points): 31 s on 4 vCPUs (AMD EPYC)."]}}